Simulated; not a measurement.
{"formula": "BaMg1.5Ag0.5Ge2", "space_group": "I4/mmm", "property": "random alloy", "of": {"alloy": "Ba(Mg1-xAgx)2Ge2", "x": 0.25}, "method": {"name": "r²SCAN on a special quasirandom cell of 60 atoms, at 0 K and without the entropy of mixing", "program": "The DFT code, and icet 4.0 for the arrangement", "known_error": "We have no test on such alloys, and in our tests on eight alloys of two metals, the mixing energy missed the measured or fitted one by 17 meV per atom on average, and by 48 in Cu–Au."}, "notes": ["The distances are means over each shared site's 4 nearest atoms.", "The formation energy is relative to bcc Ba, hcp Mg, fcc Ag and diamond Ge."], "structure": {"cell": {"a": 4.633, "c": 11.289}, "sites": [["Ba", "2a", 0, 0, 0], [{"Mg": 0.75, "Ag": 0.25}, "4d", 0, 0.5, 0.25], ["Ge", "4e", 0, 0, 0.3855]], "relaxed_in": "r²SCAN", "starting_structure": "one between the relaxed BaMg2Ge2 and BaAg2Ge2, both begun in the structure of BaMg2Ge2, which is a measured one from the Crystallography Open Database"}, "values": {"mixing_energy_meV_per_atom": -6.3, "interaction_parameter_eV_per_shared_site": -0.084, "formation_energy_eV_per_atom": -0.514, "density_g_per_cm3": 5.11, "volume_Å3_per_atom": 24.23, "volume_above_vegards_law_percent": -0.2, "mean_nearest_neighbour_distances_Å": {"Mg–Ge": 2.78, "Ag–Ge": 2.77}}, "ground_state": {"method": "r²SCAN", "program": "dft", "energy_above_hull_meV_per_atom": 8}, "notes_on_the_results": {"notes": ["Among measured and predicted phases the hull is of BaMg4Ge3 (P4/mmm), Ba2AgGe3 (Fddd), BaMg2Ge2 (I4/mmm) and Mg3Ag8 (C2/m), and lies 14 meV per atom below the end members in this structure, from which the mixing energy is taken.", "The mixing energy takes the end members on their usual meshes, and would be −6.8 meV per atom with them on the cell's own k-points. In our tests on small cells of metals, the k-points left errors of up to 4 meV per atom in the mixing energy.", "Neither end member was found to have moments, and the cell was calculated without spin. Another cell, which was started with parallel spins on Ag, gave a mixing energy of −6.3 meV per atom, at x = 0.25.", "The structure is the supercell's average, in BaMg2Ge2's symmetry, and the atoms lie up to 0.13 Å from its sites. A learned potential took the relaxation's first steps, and DFT finished it."]}, "run_times": {"this_property": ["r²SCAN single point, 4 runs (5 atoms): from 6 s (243 k-points, light settings) to 11 s (864 k-points) on 4 vCPUs (AMD EPYC), summing to 34 s.", "r²SCAN relaxation (5 atoms, 400 k-points, 5 steps): 13 s on 4 vCPUs (AMD EPYC).", "r²SCAN single point with band energies, 3 runs (5 atoms, 400 k-points): from 8 s (bands at 22 k-points) to 16 s (bands at 153 k-points) on 4 vCPUs (AMD EPYC), summing to 33 s.", "r²SCAN single point with band energies (5 atoms, 400 k-points, bands at 547 k-points): 12 s on 16 vCPUs (AMD EPYC).", "The learned potential PET-MAD, first guess at the structure, which DFT may not use (5 atoms): 9 s on 4 vCPUs (AMD EPYC).", "r²SCAN single point, 5 runs (5 atoms): from 7 s (288 k-points, light settings) to 13 s (864 k-points) on 4 vCPUs (AMD EPYC), summing to 47 s.", "r²SCAN single point, 4 runs: from 21 s (5 atoms, 1,080 k-points) to 3.4 min (60 atoms, 90 k-points) on 16 vCPUs (AMD EPYC), summing to 7.1 min.", "r²SCAN relaxation (5 atoms, 400 k-points, 5 steps): 13 s on 4 vCPUs (AMD EPYC).", "r²SCAN relaxation, 4 runs (4 steps): from 10 s (5 atoms, 864 k-points) to 4.9 min (60 atoms, 32 k-points, spin-polarised) on 16 vCPUs (AMD EPYC), summing to 12 min.", "r²SCAN single point with band energies (5 atoms, 400 k-points, bands at 172 k-points): 19 s on 4 vCPUs (AMD EPYC).", "The learned potential PET-OMat, relaxations of the shaken end members, with the choice of their supercell (60 atoms): 29 s on 4 vCPUs (AMD EPYC).", "icet and the learned potential PET-OMat, search for a special quasirandom structure, and its relaxation to start DFT from (60 atoms): 33 s on 4 vCPUs (AMD EPYC).", "Together these used 5.5 vCPU-hours.", "Its runs, timed or not, include those on its pure end members."]}}